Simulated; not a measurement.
{"defect": "O in place of N", "place": "in the electrode's outer plane at interface 1", "stack": "amorphous SiO₂ between TiN(001) electrodes with 1.7 more O per nm²", "series": ["The electrode's outermost N site at interface 1, in a stack of amorphous SiO₂ between TiN(001) electrodes with 1.7 more O per nm², by what takes it", "O in place of N, in a stack of amorphous SiO₂ between TiN(001) electrodes with 1.7 more O per nm², by its depth"], "model": "The clean cell has 266 atoms and an area of 116 Å², with sides of 10.8 and 10.8 Å. It repeats the electrode and the oxide with no vacuum, so it's a shorted capacitor with two interfaces, whose outer planes of metal are 20.8 Å apart. The electrode is 5 atomic planes of rock-salt TiN(001). It has r²SCAN's lattice. The oxide has 2 O atoms beyond its formula for each interface. The learned potential PET-MAD melted the oxide and cooled it over 19 ps to its bulk's density, with springs that kept the electrode whole, the silica fully bonded and the layers from mixing. r²SCAN took the lowest of 2 such stacks, tried 14 local disturbances on it (none of the last round lowered it by over 0.06 eV), and relaxed its atoms and period. It is one model, and a real interface has many structures. A barrier comes from a straight line through the oxide's inner potentials, extended towards the metal, though in a glass they can bend. ", "method": "Plane-wave PAW DFT, with waves that fade out about a cutoff of 510 eV and end at 561, a shifted 2×2×1 k-mesh and 0.2 eV of Gaussian smearing, extrapolated to none. The meta-GGA r²SCAN relaxed all the atoms. The screened hybrid HSE06, the meta-GGA LAK and the GGA PBEsol are single points on its structures. Each functional's last run had a search for lower electronic states, and a free spin unless a note says otherwise. A hybrid gives the oxide the widest gap of these, and is the least suited to the metal. The learned potential PET-MAD relaxed 11 starts at this site. r²SCAN relaxed 2 of the resulting forms. Before r²SCAN's lowest form was chosen, another learned potential relaxed 64 distortions of the best so far, which gave no new form to try. The lattice is the clean stack's. Every formation energy includes r²SCAN's step to a 4×4×1 mesh, which is +0.02 eV. The oxide's band edges are its bulk's in the same functional, lined up by the potential at its inner atoms. A glass's lie in the tails of its bands. The cell is neutral, so any charge on the defect comes from the electrodes, whose Fermi level sets it. Every value is for this cell's 8.6 × 10¹³ defects per cm², with no correction to a lone defect. Inside the oxide that density favours smaller charges, lowers a positive defect's levels and raises a negative one's. No value has vibrations or temperature.", "known_errors": "Against 10 measured barriers for electrons, in stacks with stoichiometric interfaces, HSE06 was 1.34 eV off on average (42% of their size), mostly too low. That failed our check, as it did no better between like cases than predicting no change. Against 8 measured barriers for electrons, in stacks with oxidised interfaces, HSE06 was 0.80 eV off on average (25% of their size), mostly too low. That failed our check, as it did no better between like cases than predicting no change. A defect's shift of the barrier had the measured sign in 9 of 9 cases in HSE06, as a median over sites, though 7 of those medians were under 0.1 eV. No formation energy or size of a shift was checked. Where this model's barriers differ from a real gate's, a defect inside the oxide can take another charge there, and its energy differs by about its charge times that. In r²SCAN, doubling the cell's area (at one k-point) lowered the formation energies of charged defects inside the oxide by 0.07 to 0.21 eV in HfO₂ (four cases, averaging 3.5% of their mean size) and by 0.4 to 0.5 eV in SiO₂ (three, 23%). It moved two in amorphous Al₂O₃ by −0.1 and +0.7 eV, the second of which had rebuilt the small cell's glass, and two at an interface by up to 0.06 eV. A harder search, from other random starts, agreed within 0.02 eV in 22 of 23 sampled cases, and lowered one O vacancy in a glass by 1.4 eV (23%). Both used only PET-MAD. Further starts from another learned potential lowered 5 of 50 cases by over 0.1 eV, by a median of 0.4 eV (19%) and up to 4.8, and the method says whether this case had those. No search annealed, so a lower form can still be missed, above all in a glass.", "conventions": "A formation energy exchanges atoms with O₂ molecules and N₂ molecules. Edges and peaks count from the Fermi level, and the near atoms' places from the defect, with z rising through the oxide from interface 1 to 2. The barrier runs from the Fermi level to the oxide's conduction edge. The bands' shift fades towards a far electrode because the two are shorted. The barrier's shift follows that of the bands back to the nearer interface, and a positive one raises the electrode's effective work function.", "the_site_in_the_clean_stack_in_r²SCAN": [{"atom": "N113", "bonds_angstrom": ["Ti 2.10", "Ti 2.13", "Ti 2.13", "Ti 2.14", "Ti 2.16"], "bader_charge": -1.71}], "formation_energy_eV": {"HSE06": -2.18, "LAK": -2.24, "r²SCAN": -2.25, "PBEsol": -2.23}, "electron_barrier_of_the_clean_interface_eV": {"HSE06": 2.65, "LAK": 2.2, "r²SCAN": 2.47, "PBEsol": 2.19}, "shift_of_that_barrier_eV": {"HSE06": -0.03, "LAK": -0.03, "r²SCAN": -0.03, "PBEsol": -0.02}, "agreement_of_the_functionals": {"formation_energy": "the same sign in all, with a spread of 0.07 eV, or 3% of its mean size", "shift_of_the_barrier": "within 0.02 eV of zero in some, with a spread of 0.01 eV"}, "relaxed_structure": {"r²SCAN": {"bonds_angstrom": {"O267": {"Ti95": 2.12, "Ti125": 2.19, "Ti124": 2.22, "Ti117": 2.25, "Ti118": 2.29}}, "largest_move_of_a_host_atom_angstrom": {"within 5 Å": 0.14, "beyond": 0.03}, "near_atoms_angstrom": {"O267": [0.0, 0.0, 0.0], "Ti95": [0.05, 0.04, -2.12], "Ti125": [-2.15, -0.39, -0.1], "Ti124": [0.38, -2.19, -0.06], "Ti117": [2.15, 0.6, 0.32], "Ti118": [-0.49, 2.22, 0.28], "N83": [2.08, 0.4, -1.98], "N84": [-0.4, 2.08, -2.02], "N121": [-1.62, -2.45, 0.05], "N90": [0.43, -2.07, -2.04], "N91": [-2.06, -0.4, -2.07], "N114": [-2.48, 1.68, 0.07], "N107": [1.66, 2.51, 0.07], "O208": [1.96, 0.62, 2.22], "N112": [2.44, -1.74, 0.54], "O263": [-0.54, 2.3, 2.16], "Ti87": [1.65, 2.44, -2.06]}}}, "electrons": {"HSE06": {"oxide_edges_nearest_the_defect_in_the_clean_stack_eV": {"valence": -4.82, "conduction": 2.65}, "bader_charges": {"O267": -1.43, "Ti95": 1.91, "Ti125": 1.9, "Ti124": 1.92, "Ti117": 2.12, "Ti118": 2.12}, "their_changes_from_the_clean_stack": {"Ti95": 0.01, "Ti125": 0.01, "Ti124": 0.0, "Ti117": 0.01, "Ti118": 0.01}, "spin_on_the_near_atoms_muB": 0.0, "shift_of_the_oxide's_bands_eV_by_distance_from_that_interface": {"4 Å": -0.03, "8 Å": -0.02, "11 Å": -0.02, "14 Å": -0.02, "17 Å": -0.01}}, "LAK": {"oxide_edges_nearest_the_defect_in_the_clean_stack_eV": {"valence": -4.02, "conduction": 2.2}, "bader_charges": {"O267": -1.42, "Ti95": 1.93, "Ti125": 1.92, "Ti124": 1.93, "Ti117": 2.11, "Ti118": 2.12}, "their_changes_from_the_clean_stack": {"Ti95": 0.0, "Ti125": 0.0, "Ti124": 0.0, "Ti117": 0.0, "Ti118": 0.01}, "spin_on_the_near_atoms_muB": 0.0, "shift_of_the_oxide's_bands_eV_by_distance_from_that_interface": {"4 Å": -0.02, "8 Å": -0.02, "11 Å": -0.01, "14 Å": -0.01, "17 Å": -0.01}}, "r²SCAN": {"oxide_edges_nearest_the_defect_in_the_clean_stack_eV": {"valence": -3.89, "conduction": 2.47}, "bader_charges": {"O267": -1.4, "Ti95": 1.86, "Ti125": 1.86, "Ti124": 1.87, "Ti117": 2.06, "Ti118": 2.06}, "their_changes_from_the_clean_stack": {"Ti95": 0.01, "Ti125": 0.01, "Ti124": 0.0, "Ti117": 0.01, "Ti118": 0.01}, "spin_on_the_near_atoms_muB": 0.0, "shift_of_the_oxide's_bands_eV_by_distance_from_that_interface": {"4 Å": -0.02, "8 Å": -0.02, "11 Å": -0.01, "14 Å": -0.01, "17 Å": -0.01}}, "PBEsol": {"oxide_edges_nearest_the_defect_in_the_clean_stack_eV": {"valence": -3.44, "conduction": 2.19}, "bader_charges": {"O267": -1.34, "Ti95": 1.77, "Ti125": 1.76, "Ti124": 1.77, "Ti117": 1.95, "Ti118": 1.96}, "their_changes_from_the_clean_stack": {"Ti95": 0.01, "Ti125": 0.01, "Ti124": 0.01, "Ti117": 0.01, "Ti118": 0.01}, "spin_on_the_near_atoms_muB": 0.0, "shift_of_the_oxide's_bands_eV_by_distance_from_that_interface": {"4 Å": -0.02, "8 Å": -0.02, "11 Å": -0.01, "14 Å": -0.01, "17 Å": 0.0}}}, "run_times": ["search of the defect's forms with the learned potential PET-MAD (266 atoms): 222 s on 16 vCPUs (AMD EPYC).", "relaxation with r²SCAN, 3 runs (266 atoms): 79 to 221 s each on 16 vCPUs (AMD EPYC, Intel Xeon).", "single point with r²SCAN, 4 runs (266 atoms): 369 to 1,502 s each on 16 vCPUs (AMD EPYC, Intel Xeon).", "relaxations with a learned potential, and not DFT (266 atoms): 9 s on one shared H100.", "single point with HSE06, 2 runs (266 atoms): 231 to 265 s each on one H200.", "single point with LAK, 2 runs (266 atoms): 733 to 1,391 s each on 16 vCPUs (AMD EPYC, Intel Xeon).", "single point with PBEsol, 2 runs (266 atoms): 420 to 1,663 s each on 16 vCPUs (AMD EPYC, Intel Xeon)."]}